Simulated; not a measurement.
{"material": "amorphous SiO₂/largely crystalline HfO₂ with an oxide layer of 50% Tl and 50% Y", "family": "dipole layers between amorphous silica and largely crystalline hafnia", "design": {"dopant": "Y", "codopant": "Tl", "share": 50}, "added_cations_1e14_per_cm2": {"Tl": 3.63, "Y": 3.63}, "method": "Learned potentials made this structure. NEP89 quenched the two films, and PET-MAD relaxed them, and then, with every mass set to 25 u, melted the middle of the stack at 5000 K, held it at 3200 K for 4.5 ps, cooled it to 1400 K in 9 ps and then to 100 K, and relaxed it. r²SCAN at 500 eV (PAW, Γ point, dipole correction) then relaxed it for up to 12 steps, towards 0.12 eV/Å. Atoms tagged 0 stayed where the potentials put them, and those tagged 2 moved as one body. The undoped stacks' and crystalline oxides' values were calculated beforehand in the DFT code, with the same PAW files. A threshold shift is the vacuum step of a blank, which is the same stack with a layer of HfO₂, less this stack's.", "check_against_measurements": "This method missed its check: for six elements, differences between mean shifts were 0.32 V off, where 0.25 was allowed and predicting no change gives 0.44. That supports a large change's direction, and not its size. The other quantities are unchecked. No measured shift was compared for Tl. Measured with Y alone, in other stacks: −0.14 V for 0.1 nm of its oxide, and −0.22 V for 0.7 nm (Zheng et al., IEEE Transactions on Electron Devices, 2022).", "limits": "There is no silicon channel, gate metal or fixed charge, and the layer was put at the interface by hand. The potentials have no explicit long-range electrostatics. PET-MAD's energies favour large dipoles more than r²SCAN's do, so it probably exaggerates differences between layers. The slab's free faces can set its gap. The melt's height is fixed by an assumed volume for each oxide, which the added thickness mostly repeats.", "note": "This is one small glass. Its step scatters from glass to glass by 0.6 to 1.2 V, depending on the layer, so only the mean of many is a prediction. A state's shares are as the DFT code divides it among the atoms, and another division would give other shares.", "zero_of_the_shifts": "The blank only adds HfO₂ to HfO₂, which should shift nothing, yet its vacuum step lies 0.26 ± 0.05 V from that of the stack with no layer, for an unknown cause. So the zero of these shifts is unsure by about that much, and those from the blank were mostly more negative than the measured ones.", "threshold_shift_of_all_cells_V": {"mean": -0.823, "standard_error": 0.08, "cells": 124, "mean_from_the_stack_with_no_layer": -0.56}, "r2SCAN": {"vacuum_step_hafnia_less_silica_eV": -1.851, "slab_gap_eV": 3.237, "highest_filled_state_shares": {"O": 0.61, "Si": 0.01, "Hf": 0.02, "Y": 0.01, "Tl": 0.35}, "lowest_empty_state_shares": {"O": 0.31, "Si": 0.01, "Hf": 0.04, "Y": 0.06, "Tl": 0.58}, "threshold_shift_V": 0.191, "largest_force_left_eV_per_angstrom": 0.555, "dopants": {"Tl": {"effective_coordination_number": 2.51, "oxygen_bond_angstrom": 2.507, "share_of_its_oxygens_on_Si": 0.5, "share_of_its_oxygens_on_Hf": 0.5}, "Y": {"effective_coordination_number": 4.98, "oxygen_bond_angstrom": 2.244, "share_of_its_oxygens_on_Si": 0.53, "share_of_its_oxygens_on_Hf": 0.4}}, "Si_O_Si_bridges": 43, "oxygens_on_one_Si": 10, "O_O_bonds": 0}, "structure_from_the_learned_potentials": {"cell_angstrom": [10.5, 10.5, 29.0], "elements": "O O O O O O Si O O O O Si O Si O O O O O O Si Si O O O Si O O Si Si O O Si O O O Si Si O O O Si O Si O Si O O O O O Si Si Si O O Si Si O Si O Si O Si O O O Si O O O Si O Hf Hf O O Hf O Hf Hf O O Hf O O Hf O O O O O Hf Hf Hf O O O O O O Hf O Hf O O O Hf O Hf O Hf Hf Hf O O Hf O O O O O O Hf O O O O O O O O Hf O O O Hf Hf O O Hf Hf O O Y Y O O O Tl O Y O Y O Tl O Tl O Tl", "tags": "0111001010010010101010111001010000101100101101000110011100100100110111011222112211222222211111112221222212221112211111212111122211211221212221111111111111111111", "positions_angstrom": [[5.513, 0.102, 5.457], [1.68, 9.95, 10.684], [0.477, 2.319, 18.256], [6.237, 7.18, 10.134], [1.048, 9.253, 6.221], [4.401, 6.578, 8.345], [4.347, 3.46, 9.606], [0.268, 1.223, 5.416], [5.296, 0.756, 12.635], [9.171, 1.807, 7.402], [7.974, 6.078, 5.288], [0.472, 6.049, 16.759], [6.774, 4.021, 6.266], [9.333, 6.546, 8.03], [7.158, 2.104, 11.798], [2.059, 8.61, 8.534], [9.816, 8.866, 11.22], [5.366, 3.629, 8.348], [9.37, 6.736, 9.656], [2.837, 3.448, 8.908], [5.057, 7.74, 9.259], [8.251, 4.642, 6.067], [4.245, 4.61, 10.785], [7.22, 4.887, 10.961], [4.415, 4.186, 13.592], [6.03, 10.327, 8.471], [4.247, 4.987, 6.303], [6.348, 0.164, 10.03], [10.263, 1.562, 8.555], [2.406, 8.657, 10.078], [8.074, 7.434, 7.475], [4.642, 2.486, 6.049], [9.298, 1.867, 5.782], [9.106, 3.44, 5.345], [9.842, 0.56, 9.766], [2.879, 0.58, 5.956], [5.91, 1.241, 11.208], [1.423, 6.025, 11.54], [4.71, 0.629, 7.931], [7.489, 8.835, 5.361], [0.101, 3.279, 12.603], [4.408, 0.924, 6.341], [1.8, 7.376, 10.783], [1.124, 2.034, 12.477], [7.22, 0.104, 7.418], [4.176, 5.161, 12.317], [5.75, 8.758, 8.234], [9.016, 5.047, 7.456], [2.831, 7.26, 6.4], [1.914, 2.304, 11.052], [2.11, 1.884, 13.7], [1.318, 0.357, 6.337], [1.547, 7.996, 7.127], [1.564, 3.387, 9.911], [2.655, 5.751, 12.573], [1.279, 4.863, 10.458], [7.268, 7.373, 6.042], [4.265, 6.544, 6.723], [7.966, 7.166, 11.988], [5.257, 3.793, 6.735], [1.049, 0.831, 7.874], [6.693, 6.305, 11.392], [5.643, 7.14, 6.081], [7.098, 10.354, 5.806], [4.816, 2.169, 10.435], [4.016, 8.562, 10.219], [0.276, 7.023, 7.41], [0.099, 10.261, 10.977], [5.385, 6.282, 12.41], [0.174, 2.993, 9.174], [8.124, 0.929, 5.144], [9.385, 7.31, 11.198], [2.69, 3.099, 16.532], [0.472, 1.809, 23.425], [0.472, 7.064, 23.424], [5.725, 2.962, 23.847], [7.569, 3.974, 13.904], [5.721, 3.599, 18.214], [9.226, 8.213, 23.848], [9.223, 9.649, 22.32], [2.209, 8.654, 18.507], [9.226, 9.785, 20.184], [2.217, 8.211, 23.85], [7.472, 7.065, 23.428], [7.472, 0.56, 21.839], [3.971, 0.559, 21.837], [2.222, 4.398, 22.327], [5.723, 8.213, 23.856], [9.223, 5.771, 23.797], [0.488, 7.368, 17.845], [2.196, 9.813, 20.214], [5.701, 4.674, 20.133], [9.274, 8.65, 18.464], [5.653, 7.826, 17.326], [7.583, 0.591, 19.707], [7.476, 4.832, 18.187], [7.476, 3.286, 22.032], [3.972, 5.811, 21.842], [0.475, 5.802, 21.844], [2.226, 1.807, 19.938], [0.474, 3.276, 22.034], [3.972, 7.062, 23.428], [5.719, 0.522, 23.794], [2.221, 9.646, 22.318], [4.31, 2.26, 18.715], [0.472, 8.526, 22.025], [2.225, 5.769, 23.798], [5.724, 4.402, 22.322], [0.499, 9.867, 18.203], [3.908, 0.569, 19.705], [9.587, 6.085, 15.986], [5.722, 9.65, 22.324], [9.226, 4.4, 22.326], [7.432, 6.153, 19.69], [3.622, 9.988, 18.1], [9.284, 4.647, 20.151], [0.464, 5.986, 19.782], [5.678, 7.18, 19.541], [2.22, 2.958, 23.855], [5.756, 10.251, 20.138], [3.973, 3.284, 22.037], [5.695, 3.482, 16.177], [0.448, 4.872, 18.001], [3.953, 6.097, 19.671], [2.164, 4.631, 20.126], [9.221, 0.519, 23.792], [3.973, 8.533, 22.039], [0.472, 0.552, 21.84], [5.673, 6.245, 16.163], [9.283, 7.178, 19.893], [7.471, 5.812, 21.844], [8.728, 3.207, 16.605], [0.482, 0.805, 19.695], [9.223, 2.961, 23.852], [5.72, 5.771, 23.796], [8.041, 10.183, 17.96], [7.473, 1.816, 23.421], [9.134, 3.294, 18.492], [7.471, 8.533, 22.037], [2.221, 0.517, 23.79], [3.971, 1.812, 23.423], [2.333, 3.26, 18.482], [9.236, 1.815, 19.965], [7.634, 7.521, 17.975], [7.675, 4.996, 15.85], [5.918, 2.627, 13.894], [5.749, 9.237, 16.034], [3.703, 7.371, 17.924], [7.13, 2.259, 18.714], [0.39, 3.423, 15.172], [1.846, 5.961, 15.965], [8.577, 3.68, 12.037], [2.154, 7.177, 19.936], [3.778, 4.906, 15.812], [0.137, 0.702, 12.278], [2.527, 0.71, 15.643], [10.403, 6.338, 12.073], [7.242, 0.565, 15.947], [3.927, 4.768, 18.137], [4.715, 9.034, 13.672]]}, "structure_after_r2SCAN": {"cell_angstrom": [10.5, 10.5, 29.0], "elements": "O O O O O O Si O O O O Si O Si O O O O O O Si Si O O O Si O O Si Si O O Si O O O Si Si O O O Si O Si O Si O O O O O Si Si Si O O Si Si O Si O Si O Si O O O Si O O O Si O Hf Hf O O Hf O Hf Hf O O Hf O O Hf O O O O O Hf Hf Hf O O O O O O Hf O Hf O O O Hf O Hf O Hf Hf Hf O O Hf O O O O O O Hf O O O O O O O O Hf O O O Hf Hf O O Hf Hf O O Y Y O O O Tl O Y O Y O Tl O Tl O Tl", "tags": "0111001010010010101010111001010000101100101101000110011100100100110111011222112211222222211111112221222212221112211111212111122211211221212221111111111111111111", "positions_angstrom": [[5.513, 0.102, 5.457], [1.733, 10.023, 10.651], [-0.606, 1.311, 18.17], [6.192, 6.98, 10.129], [1.048, 9.253, 6.221], [4.401, 6.578, 8.345], [4.335, 3.414, 9.585], [0.268, 1.223, 5.416], [4.859, 0.351, 12.404], [9.171, 1.807, 7.402], [7.974, 6.078, 5.288], [-0.429, 5.047, 16.612], [6.774, 4.021, 6.266], [9.333, 6.546, 8.03], [6.815, 1.841, 11.928], [2.059, 8.61, 8.534], [9.858, 8.928, 11.245], [5.366, 3.629, 8.348], [9.378, 6.796, 9.649], [2.837, 3.448, 8.908], [5.091, 7.715, 9.259], [8.251, 4.642, 6.067], [4.325, 4.561, 10.76], [7.404, 4.833, 11.235], [4.241, 3.948, 13.453], [6.03, 10.327, 8.471], [4.247, 4.987, 6.303], [6.337, 0.082, 10.016], [10.263, 1.562, 8.555], [2.457, 8.717, 10.06], [8.074, 7.434, 7.475], [4.642, 2.486, 6.049], [9.298, 1.867, 5.782], [9.106, 3.44, 5.345], [9.869, 0.63, 9.83], [2.879, 0.58, 5.956], [5.655, 1.022, 11.163], [1.436, 6.093, 11.504], [4.71, 0.629, 7.931], [7.489, 8.835, 5.361], [-0.093, 3.234, 12.896], [4.408, 0.924, 6.341], [1.895, 7.475, 10.86], [1.087, 2.181, 12.574], [7.22, 0.104, 7.418], [4.177, 5.061, 12.303], [5.75, 8.758, 8.234], [9.016, 5.047, 7.456], [2.831, 7.26, 6.4], [1.796, 2.536, 11.134], [2.239, 2.052, 13.699], [1.318, 0.357, 6.337], [1.547, 7.996, 7.127], [1.525, 3.493, 9.872], [2.661, 5.71, 12.521], [1.265, 5.0, 10.35], [7.268, 7.373, 6.042], [4.265, 6.544, 6.723], [7.949, 7.271, 11.938], [5.257, 3.793, 6.735], [1.049, 0.831, 7.874], [6.744, 6.253, 11.452], [5.643, 7.14, 6.081], [7.098, 10.354, 5.806], [4.676, 2.05, 10.359], [4.069, 8.599, 10.196], [0.276, 7.023, 7.41], [0.164, 10.316, 11.013], [5.418, 6.161, 12.473], [0.189, 3.023, 9.103], [8.124, 0.929, 5.144], [9.4, 7.366, 11.195], [1.563, 2.09, 16.439], [-0.566, 0.774, 23.293], [-0.565, 6.028, 23.291], [4.687, 1.927, 23.714], [6.984, 3.33, 14.07], [4.663, 2.601, 18.069], [8.188, 7.178, 23.716], [8.185, 8.613, 22.187], [1.165, 7.649, 18.372], [8.171, 8.736, 20.05], [1.179, 7.176, 23.717], [6.434, 6.03, 23.296], [6.434, -0.476, 21.706], [2.934, -0.476, 21.704], [1.184, 3.362, 22.194], [4.685, 7.178, 23.723], [8.185, 4.736, 23.664], [-0.49, 6.361, 17.714], [1.17, 8.786, 20.08], [4.656, 3.666, 20.012], [8.252, 7.616, 18.319], [4.648, 6.849, 17.226], [6.525, -0.462, 19.563], [6.444, 3.782, 18.142], [6.438, 2.25, 21.899], [2.934, 4.775, 21.709], [-0.562, 4.767, 21.711], [1.18, 0.788, 19.811], [-0.564, 2.241, 21.902], [2.934, 6.026, 23.295], [4.682, -0.514, 23.661], [1.183, 8.611, 22.186], [3.279, 1.249, 18.579], [-0.566, 7.491, 21.893], [1.187, 4.734, 23.665], [4.686, 3.367, 22.19], [-0.566, 8.863, 18.074], [2.85, -0.441, 19.54], [8.721, 5.142, 15.798], [4.684, 8.615, 22.192], [8.188, 3.365, 22.193], [6.404, 5.143, 19.594], [2.46, 9.082, 17.882], [8.285, 3.617, 20.035], [-0.534, 4.973, 19.647], [4.692, 6.18, 19.442], [1.182, 1.923, 23.722], [4.693, 9.223, 19.984], [2.935, 2.249, 21.905], [4.694, 2.52, 16.045], [-0.484, 3.886, 17.862], [2.934, 5.09, 19.542], [1.139, 3.617, 20.015], [8.183, -0.516, 23.66], [2.935, 7.498, 21.906], [-0.566, -0.483, 21.708], [4.639, 5.274, 16.123], [8.26, 6.147, 19.745], [6.433, 4.776, 21.712], [7.78, 2.335, 16.543], [-0.565, -0.221, 19.572], [8.185, 1.926, 23.719], [4.683, 4.736, 23.664], [6.972, 9.11, 17.834], [6.435, 0.78, 23.289], [8.034, 2.255, 18.471], [6.434, 7.498, 21.905], [1.183, -0.519, 23.658], [2.933, 0.776, 23.29], [1.288, 2.262, 18.37], [8.174, 0.755, 19.885], [6.653, 6.412, 17.759], [6.74, 4.298, 15.939], [5.282, 2.069, 13.816], [4.695, 8.269, 15.936], [2.723, 6.423, 17.886], [6.091, 1.225, 18.576], [-1.0, 1.359, 15.417], [0.947, 4.976, 15.838], [8.28, 3.315, 12.406], [1.121, 6.163, 19.824], [2.74, 3.815, 15.512], [0.26, 0.739, 12.346], [2.039, 0.04, 15.166], [10.452, 6.451, 12.074], [6.181, -0.517, 15.768], [2.888, 3.759, 18.012], [4.037, 8.514, 13.349]]}, "run_times": ["melt and quench of 2 cells with the learned potential PET-MAD, 64 runs (160 atoms): 2,143 to 5,660 s each on 4 vCPUs (AMD EPYC, Intel Xeon).", "r²SCAN relaxation, 124 runs (160 atoms): 97 to 1,588 s each on 16 vCPUs (AMD EPYC, Intel Xeon).", "HSE06 single point, 4 runs (160 atoms): 531 to 1,010 s each on 16 vCPUs (AMD EPYC, Intel Xeon)."]}